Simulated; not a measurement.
{"formula": "C7H10NO5P", "space_group": "P-1", "property": "electric field gradients and quadrupole couplings", "method": {"name": "r²SCAN+rVV10", "program": "dft", "known_error": "In our tests on 74 crystals, 83 quadrupole couplings of various elements lay typically 10% from the measured ones, and within 25% four times in five, though small ones can be far off."}, "notes": ["The gradients are for atoms at rest. Vzz is the tensor's principal value of largest size. A coupling is the size of eQVzz/h, for the isotope's tabulated quadrupole moment Q (Stone, IAEA, INDC(NDS)-0833, 2021). A site's number counts its element's sites in the structure's order.", "Our tests had no ²H, and no ¹⁴N in a molecule. Where water or a CH₃, NH₃ or NH₄ group turns, a measured coupling is an average, and can be far smaller.", "The remaining notes are on the crystal's structure and ground state.", "In a crystal of molecules, the gap in r²SCAN+rVV10 was typically 35 to 45% narrower than by G₀W₀ in our tests."], "structure": {"cell": {"a": 4.771, "b": 9.423, "c": 9.856, "alpha": 77.64, "beta": 76.79, "gamma": 88.65}, "sites": [["C", "2i", -0.0202, 0.1857, 0.0469], ["C", "2i", 0.1088, 0.5966, 0.1146], ["C", "2i", 0.1323, 0.3792, 0.7849], ["C", "2i", 0.1841, 0.6928, 0.983], ["C", "2i", 0.2217, 0.1627, 0.9463], ["C", "2i", 0.3044, 0.2591, 0.8146], ["C", "2i", 0.4244, 0.7615, 0.2875], ["H", "2i", 0.0248, 0.5494, 0.636], ["H", "2i", 0.0814, 0.8905, 0.8517], ["H", "2i", 0.1149, 0.8865, 0.3282], ["H", "2i", 0.1867, 0.1487, 0.3192], ["H", "2i", 0.238, 0.5031, 0.1415], ["H", "2i", 0.23, 0.427, 0.5634], ["H", "2i", 0.3719, 0.6738, 0.904], ["H", "2i", 0.3828, 0.543, 0.6324], ["H", "2i", 0.299, 0.9425, 0.6027], ["H", "2i", 0.3512, 0.069, 0.9696], ["P", "2i", 0.3155, 0.1934, 0.4176], ["O", "2i", 0.1899, 0.1032, 0.5656], ["O", "2i", 0.3016, 0.8874, 0.2542], ["O", "2i", 0.2913, 0.3566, 0.3973], ["O", "2i", 0.3184, 0.6672, 0.3915], ["O", "2i", 0.3552, 0.8382, 0.6302], ["N", "2i", 0.1956, 0.4805, 0.6476]], "relaxed_in": "r²SCAN+rVV10", "starting_structure": "a measured one from the Crystallography Open Database"}, "values": {"sites": {"C1": {"Vzz_1e21_V_per_m2": 3.21, "asymmetry": 0.04}, "C2": {"Vzz_1e21_V_per_m2": 2.56, "asymmetry": 0.25}, "C3": {"Vzz_1e21_V_per_m2": -3.01, "asymmetry": 0.22}, "C4": {"Vzz_1e21_V_per_m2": 3.32, "asymmetry": 0.13}, "C5": {"Vzz_1e21_V_per_m2": 3.42, "asymmetry": 0.17}, "C6": {"Vzz_1e21_V_per_m2": 1.86, "asymmetry": 0.62}, "C7": {"Vzz_1e21_V_per_m2": 3.49, "asymmetry": 0.78}, "H1": {"Vzz_1e21_V_per_m2": 2.41, "asymmetry": 0.06, "isotope": "2H", "quadrupole_coupling_size_MHz": 0.167, "highest_NQR_line_MHz": 0.128}, "H2": {"Vzz_1e21_V_per_m2": 2.9, "asymmetry": 0.04, "isotope": "2H", "quadrupole_coupling_size_MHz": 0.2, "highest_NQR_line_MHz": 0.152}, "H3": {"Vzz_1e21_V_per_m2": 2.32, "asymmetry": 0.16, "isotope": "2H", "quadrupole_coupling_size_MHz": 0.16, "highest_NQR_line_MHz": 0.126}, "H4": {"Vzz_1e21_V_per_m2": 1.74, "asymmetry": 0.02, "isotope": "2H", "quadrupole_coupling_size_MHz": 0.12, "highest_NQR_line_MHz": 0.091}, "H5": {"Vzz_1e21_V_per_m2": 2.85, "asymmetry": 0.08, "isotope": "2H", "quadrupole_coupling_size_MHz": 0.197, "highest_NQR_line_MHz": 0.151}, "H6": {"Vzz_1e21_V_per_m2": 2.52, "asymmetry": 0.06, "isotope": "2H", "quadrupole_coupling_size_MHz": 0.174, "highest_NQR_line_MHz": 0.133}, "H7": {"Vzz_1e21_V_per_m2": 2.89, "asymmetry": 0.05, "isotope": "2H", "quadrupole_coupling_size_MHz": 0.2, "highest_NQR_line_MHz": 0.152}, "H8": {"Vzz_1e21_V_per_m2": 2.34, "asymmetry": 0.05, "isotope": "2H", "quadrupole_coupling_size_MHz": 0.162, "highest_NQR_line_MHz": 0.123}, "H9": {"Vzz_1e21_V_per_m2": 2.47, "asymmetry": 0.14, "isotope": "2H", "quadrupole_coupling_size_MHz": 0.17, "highest_NQR_line_MHz": 0.134}, "H10": {"Vzz_1e21_V_per_m2": 2.94, "asymmetry": 0.04, "isotope": "2H", "quadrupole_coupling_size_MHz": 0.203, "highest_NQR_line_MHz": 0.154}, "P": {"Vzz_1e21_V_per_m2": 3.93, "asymmetry": 0.21}, "O1": {"Vzz_1e21_V_per_m2": 7.75, "asymmetry": 0.39, "isotope": "17O", "quadrupole_coupling_size_MHz": 4.8, "highest_NQR_line_MHz": 1.4}, "O2": {"Vzz_1e21_V_per_m2": 12.4, "asymmetry": 0.24, "isotope": "17O", "quadrupole_coupling_size_MHz": 7.71, "highest_NQR_line_MHz": 2.29}, "O3": {"Vzz_1e21_V_per_m2": 7.27, "asymmetry": 0.06, "isotope": "17O", "quadrupole_coupling_size_MHz": 4.5, "highest_NQR_line_MHz": 1.35}, "O4": {"Vzz_1e21_V_per_m2": -14.9, "asymmetry": 0.12, "isotope": "17O", "quadrupole_coupling_size_MHz": 9.24, "highest_NQR_line_MHz": 2.76}, "O5": {"Vzz_1e21_V_per_m2": 11.1, "asymmetry": 0.75, "isotope": "17O", "quadrupole_coupling_size_MHz": 6.9, "highest_NQR_line_MHz": 1.9}, "N": {"Vzz_1e21_V_per_m2": 3.17, "asymmetry": 0.24, "Vzz_axis": "towards a neighbouring C", "isotope": "14N", "quadrupole_coupling_size_MHz": 1.57, "highest_NQR_line_MHz": 1.27}}}, "ground_state": {"method": "r²SCAN+rVV10", "program": "dft", "energy_above_hull_meV_per_atom": 163, "magnetic_order": "none"}, "notes_on_the_results": {"notes": ["By Löwdin's projections, N's p orbital along the axis of Vzz holds 1.25 electrons, and the two across it 1.42 each on average. These counts move charge from anions to cations, so they compare only between sites with like neighbours, and to about 0.03 electron. In our tests an imbalance of under 0.2 electron followed the gradient poorly."]}, "run_times": {"this_property": ["r²SCAN+rVV10 single point with electric field gradients (48 atoms, 108 k-points): 20 s on 16 vCPUs (AMD EPYC).", "r²SCAN+rVV10 single point (48 atoms, 108 k-points): 34 s on 16 vCPUs (AMD EPYC).", "Together these used 14 vCPU-minutes."]}}